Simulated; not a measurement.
{"material": "perovskite SrTiO₃ with 1 Zn for Ti and 2 La for Sr in 4 formula units, in the lowest arrangement found, stress-free", "wanted": "its permittivity, soft modes and gap, as a capacitor's dielectric", "series": ["perovskite SrTiO₃ with 1 M for Ti and 2 La for Sr in 4 formula units, in the lowest arrangement found, stress-free: M changes", "perovskite SrTiO₃ with n times 1 Zn for Ti and 2 La for Sr, in the lowest arrangement found, stress-free: the share changes", "perovskite SrTiO₃ with 1 Zn for Ti in 4 formula units, made neutral, in the lowest arrangement found, stress-free: what makes it neutral changes"], "method": "Plane-wave PAW DFT in VASP 6.6.1 (a patched build, r10), at 0 K and without spin, in a neutral periodic cell, Sr₂La₂Ti₃ZnO₁₂. It has a cutoff of 600 eV, mostly the GW potentials, a correction for Pulay stress, and 16 k-points, moved a quarter of a step off Γ. The learned potential PET-MAD relaxed all 3 distinct arrangements of the added and missing atoms. It then searched for distortions from 40 shaken starts, and PBEsol relaxed its lowest 3 minima and went on from the lowest. As the cell repeats, its added La and Zn atoms form endless sheets of sites under 4 Å apart. Each functional relaxed the atoms and the lattice itself, and went on downhill wherever a vibration at Γ was unstable, alone or with a strain, whose stiffness was taken from the learned potential. So only distortions with this cell's period were tried. Force constants are by central differences: along all 57 directions in PBEsol, and along the soft and polar ones (14 in r²SCAN+rVV10 and 14 in the LDA) in the others, with PBEsol's between the rest. Optical permittivities and Born charges are by perturbation theory, which VASP doesn't have for meta-GGAs. So each permittivity that is labelled r²SCAN+rVV10 has that functional's structure and forces, but PBEsol's optical part and Born charges on that structure. For fields of 1 MV/cm, the atoms are relaxed at fixed strain under the field's forces on their zero-field Born charges, with the symmetry that the field leaves. Gaps are on a finer mesh through Γ. A hybrid's is for the r²SCAN+rVV10 structure, as PBEsol's gap there plus the hybrid's change from it on a coarse mesh. The dielectric-dependent hybrid is PBE0 with its share of exact exchange set to 1 over PBEsol's mean optical permittivity there. In r²SCAN+rVV10 the force on an atom of Zn has a numerical ripple as it crosses the real-space grid. That was measured by sliding the whole crystal rigidly, at one k-point, and taken off the force constants, though some of it remains in the structure and in the values in a field. ", "definitions": "Permittivities are relative and at fixed strain, for one domain with classical ions at 0 K, and have no part from moving walls, hopping defects or carriers. a, b and c are the conventional axes of the ideal perovskite structure, as this cell deforms them. Where it shears them, values along a, b and c are along the three perpendicular directions that lie nearest to them. A mean is a third of the trace. A numerical range is for every force constant being 0.1 eV/Å² stiffer or softer, and a permittivity is given as over a value where a direction that carries a dipole is too flat to resolve. The permittivity between two fields is the change in electric displacement over the change in field, each applied to the relaxed cell. An axis's soft mode is the lowest transverse vibration that gives at least a tenth of the ions' permittivity along it, or else the one that gives most. Where several give about a tenth, a slight change in the forces can change which that is. A negative frequency is an imaginary one. A polar distortion is one that allows a polarisation which the ions on their ideal sites wouldn't, and may be only a dopant's off-centring. Shifts are from the nearest ideal sites, less the anions' mean shift. Their polarisation has no part from the electrons, and includes that of the atoms that move around a dopant or vacancy, which isn't ferroelectricity. Space groups hold within 0.012 Å, and coordinations are Hoppe's effective ones. A cell's framework is the bonds of the cations on Ti's sites, up to 1.3 times each one's mean length. The cell counts as its phase while it keeps most of the ideal framework's bonds, gains few others, and keeps roughly its shape, so it may be tilted, distorted, or rebuilt around a dopant.", "known_errors": ["Against measurements, where the first method is judged by marks that were set beforehand. In these checks alone, a cell with any polar distortion counts as having a 1/ε of 0, since none of the measured crystals is ferroelectric.", "1/ε of titanates and KTaO₃ at room temperature, in r²SCAN+rVV10, PBEsol and the LDA: 5 values are off by a mean 46%, 61% and 32%, or with signs −43%, −61% and −12% (mark 20%). That misses. Scored again afterwards, with each polar cell's own permittivity: 5 values are off by a mean 36%, 42% and 32%, or with signs −33%, −41% and −12%.", "1/ε of rutile, titanates and BaZrO₃ under 50 K, in r²SCAN+rVV10, PBEsol and the LDA: 6 values are off by a mean 32%, 49% and 31%, or with signs −27%, −49% and −2.7% (mark 20%). That misses.", "1/ε between undoped oxides or their axes, in r²SCAN+rVV10, PBEsol and the LDA: 20 changes are off by 23%, 24% and 26% of their mean size (mark 50%); the sign is right in 20, 20 and 20 of 20 (mark 80%). That passes. Scored again afterwards, with each polar cell's own permittivity: 20 changes are off by 24%, 26% and 26% of their mean size; the sign is right in 20, 19 and 20 of 20.", "1/ε with doping or alloying, in rutile, perovskites and MgO, where Al in rutile has only a sign, in r²SCAN+rVV10, PBEsol and the LDA: 7 changes are off by 132%, 122% and 136% of their mean size (mark 50%); the sign is right in 8, 5 and 7 of 10 (mark 80%). That misses. Scored again afterwards, with each polar cell's own permittivity: 7 changes are off by 62%, 72% and 63% of their mean size; the sign is right in 8, 6 and 7 of 10.", "Whether a crystal, alloy or strained film is ferroelectric when cold, in r²SCAN+rVV10, PBEsol and the LDA: it's right in 17, 15 and 17 of 19 (mark 80%). That passes.", "SrTiO₃'s permittivity between ±1 MV/cm at room temperature, from a fit that is probably extrapolated, and which of two directions in rutile a field lowers more, in r²SCAN+rVV10, PBEsol and the LDA: 1 value is off by 39%, 54% and 17%, or with signs 39%, 54% and 17% (mark 30%); the sign is right in 1, 1 and 1 of 1 (mark 100%). That misses.", "Undoped oxides' soft modes at room temperature, in r²SCAN+rVV10, PBEsol and the LDA: 11 values are off by a mean 17%, 27% and 15%, or with signs −14%, −27% and −9% (mark 15%). That misses.", "Undoped oxides' lattice constants at room temperature, in r²SCAN+rVV10, PBEsol and the LDA: 12 values are off by a mean 0.2%, 0.3% and 1.2%, or with signs −0.2%, −0.3% and −1.2% (mark 0.5%). That passes.", "Undoped oxides' optical permittivity, which for the first method is PBEsol's on its structure, in r²SCAN+rVV10, PBEsol and the LDA: 7 values are off by a mean 15%, 16% and 15%, or with signs 15%, 16% and 15% (mark 10%). That misses.", "Undoped oxides' gaps, mostly optical ones, in HSE06, the dielectric-dependent hybrid, r²SCAN+rVV10, PBEsol and the LDA: 18 values are off by a mean 8%, 6%, 29%, 42% and 40%, or with signs −2.6%, 3.0%, −29%, −42% and −40% (mark 10%); 11 changes are off by 38%, 20%, 38%, 48% and 43% of their mean size (mark 50%); the sign is right in 10, 11, 10, 9 and 10 of 11 (mark 80%). That passes.", "Undoped SrTiO₃ is slightly ferroelectric here in r²SCAN+rVV10 and PBEsol, but not in the LDA, so a change that undoes this can raise its permittivity. The real crystal isn't polar even when cold, because of its ions' quantum motion, which is left out here.", "A ferroelectric cell's permittivity is that of one frozen domain. So a dopant or strain that makes it more polar can lower it here, and yet raise it at room temperature, by bringing the Curie point nearer. No such permittivity has a check against measurements.", "A finer k-mesh moved a soft mode's force constant by up to 0.1 eV/Å² in rutile, anatase and SrTiO₃, which is about 3% of a permittivity of 100, and 30% of one of 1,000. Equivalent axes can differ by as much. Four cases were repeated whole on finer meshes, which moved their gaps by under 1%.", "In the first 63 repeats in Quantum ESPRESSO, with other potentials, PBEsol's 1/ε differed by a median 3%. Soft crystals differed more: KTaO₃'s permittivity was about 330 here and 2,500 there, and BaO's 109 and 75.", "A doped cell is one arrangement, and not an average over them. So the arrangement, and the cell's shape, can decide the sign of a change, and of a trend with the share.", "The learned potential slightly favours polar forms. Of the first 135 cells that were searched again from another seed, two ended lower, by 1 and 4 meV per formula unit. "], "doubts": ["Some of these results are doubtful; see the notes after them."], "static_permittivity_along_a_b_c": {"r²SCAN+rVV10": [61.4, 154, 56.3], "PBEsol": [53.4, 152, 58.0], "LDA": [64.7, 102, 53.8]}, "mean_static_permittivity": {"r²SCAN+rVV10": 90.5, "PBEsol": 87.9, "LDA": 73.3}, "optical_permittivity_along_a_b_c": {"PBEsol on the r²SCAN+rVV10 structure": [5.76, 5.87, 5.71], "PBEsol": [5.71, 5.84, 5.7], "LDA": [5.81, 5.9, 5.75]}, "along b (the most polarisable axis in PBEsol)": {"static_permittivity's_numerical_range": {"r²SCAN+rVV10": [142, 169], "PBEsol": [140, 167], "LDA": [96.5, 107]}, "permittivity_between_fields_of_±1_MV_per_cm": {"r²SCAN+rVV10": 109, "PBEsol": 110, "LDA": 89.7}, "polarisation_gained_in_each_field_uC_per_cm2": {"r²SCAN+rVV10": [9.23, 9.88], "PBEsol": [8.34, 11.04], "LDA": [7.29, 8.43]}, "energy_stored_in_each_field_J_per_cm3": {"r²SCAN+rVV10": [3.95, 4.27], "PBEsol": [3.54, 4.65], "LDA": [3.34, 3.99]}}, "soft_mode_along_a_b_c_per_cm": {"r²SCAN+rVV10": [141, 90, 145], "PBEsol": [140, 88, 142], "LDA": [143, 107, 146]}, "its_share_of_the_ions'_permittivity": {"r²SCAN+rVV10": [0.23, 0.48, 0.38], "PBEsol": [0.11, 0.7, 0.33], "LDA": [0.25, 0.38, 0.35]}, "the_cell's_lowest_and_highest_optical_vibration_per_cm": {"PBEsol": [74, 770]}, "gap_eV": {"r²SCAN+rVV10": 2.06, "PBEsol": 1.79, "LDA": 1.56, "HSE06": 3.33, "dielectric-dependent hybrid": 3.34}, "dielectric-dependent_hybrid's_share_of_exact_exchange": 0.173, "space_group": {"r²SCAN+rVV10": "P1, with a polar distortion", "PBEsol": "P1, with a polar distortion", "LDA": "P1, with a polar distortion"}, "a_b_c_A": {"r²SCAN+rVV10": [3.923, 3.914, 3.926], "PBEsol": [3.919, 3.903, 3.919], "LDA": [3.877, 3.871, 3.88]}, "angles_deg": {"r²SCAN+rVV10": [90.1, 90.0, 89.8], "PBEsol": [90.1, 90.0, 90.0], "LDA": [90.1, 90.0, 89.8]}, "volume_per_formula_unit_A3": {"r²SCAN+rVV10": 60.28, "PBEsol": 59.96, "LDA": 58.23}, "mean_polar_shift_of_Ti_along_a_b_c_A": {"r²SCAN+rVV10": [-0.061, -0.001, 0.034], "PBEsol": [-0.073, 0.01, 0.037], "LDA": [-0.051, 0.006, 0.028]}, "polarisation_of_the_ions'_shifts_by_formal_charges_uC_per_cm2": {"r²SCAN+rVV10": 11.9, "PBEsol": 14.0, "LDA": 11.0}, "mean_angle_at_the_anions_that_join_octahedra_deg": {"r²SCAN+rVV10": 161.6, "PBEsol": 159.8, "LDA": 160.5}, "what_explains_them_in_r²SCAN+rVV10": {"by_element": {"Sr": {"mean_bond_A": 2.705, "shortest_bond_A": 2.499, "coordination": 9.7, "largest_shift_A": 0.07, "mean_PBEsol_born_charge_along_a_b_c_e": [2.56, 2.59, 2.77]}, "La": {"mean_bond_A": 2.602, "shortest_bond_A": 2.403, "coordination": 9.0, "largest_shift_A": 0.19, "mean_PBEsol_born_charge_along_a_b_c_e": [4.37, 4.46, 3.88]}, "Ti": {"mean_bond_A": 1.947, "shortest_bond_A": 1.852, "coordination": 5.8, "largest_shift_A": 0.1, "mean_PBEsol_born_charge_along_a_b_c_e": [6.01, 6.24, 6.02]}, "Zn": {"mean_bond_A": 2.065, "shortest_bond_A": 2.041, "coordination": 6.0, "largest_shift_A": 0.07, "mean_PBEsol_born_charge_along_a_b_c_e": [2.78, 2.74, 2.86]}, "O": {"largest_shift_A": 0.38, "mean_PBEsol_born_charge_along_a_b_c_e": [-2.89, -2.96, -2.85]}}, "framework's_bonds": {"ideal": 24, "lost": 0, "new": 0}, "valence_edge": {"over_the_mean_potential_at_the_oxygen_cores_eV": 122.55, "elements'_shares": {"O": 0.73, "Zn": 0.22}}, "conduction_edge": {"over_the_mean_potential_at_the_oxygen_cores_eV": 124.61, "elements'_shares": {"Ti": 0.92, "O": 0.05}}}, "changes": {"from": "perovskite SrTiO₃, stress-free", "1000 over the mean static permittivity": {"r²SCAN+rVV10": 9.6, "PBEsol": 8.3, "LDA": 12.1, "methods_agree_on_the_sign": "yes"}, "the permittivity between fields of ±1 MV/cm along the most polarisable axis": {"r²SCAN+rVV10": -130.0, "PBEsol": -157.0, "LDA": -105.3, "methods_agree_on_the_sign": "yes"}, "the gap, in eV": {"r²SCAN+rVV10": -0.32, "PBEsol": -0.33, "LDA": -0.42, "HSE06": -0.16, "dielectric-dependent hybrid": -0.08, "methods_agree_on_the_sign": "yes"}}, "r²SCAN+rVV10_structure": {"cell_A": [[3.93, 3.922, -0.003], [3.915, -3.907, 0.002], [0.001, 0.006, -7.852]], "fractional_positions": {"Sr": "0.9928 0.0111 0.5053; 0.5047 0.5126 0.5062", "La": "0.9979 0.9826 0.9881; 0.4950 0.4757 0.9882", "Ti": "0.9975 0.4992 0.7402; 0.9906 0.4944 0.2495; 0.4949 0.9921 0.2534", "Zn": "0.4984 0.9971 0.7448", "O": "0.0550 0.5000 0.4976; 0.9383 0.5041 0.0065; 0.2200 0.2359 0.7901; 0.4466 0.9954 0.4867; 0.2338 0.2375 0.2131; 0.5674 0.0175 0.0121; 0.2653 0.7175 0.7926; 0.2679 0.7341 0.2095; 0.7373 0.2825 0.7300; 0.7870 0.7684 0.7346; 0.7378 0.2733 0.2781; 0.7718 0.7689 0.2733"}}, "notes_on_the_results": {"doubts": ["In r²SCAN+rVV10, PBEsol and the LDA the cell is polar, so its permittivity may be a frozen ferroelectric's, and far from that at room temperature."]}, "run_times": ["a search with the learned potential PET-MAD (20 atoms): 107 s on 16 vCPUs (AMD EPYC).", "PBEsol relaxation in VASP, 4 runs (20 atoms): 156 to 328 s each on 16 vCPUs (AMD EPYC, Intel Xeon).", "PBEsol forces on displaced atoms in VASP, 7 runs (20 atoms): 745 to 1,281 s each on 16 vCPUs (AMD EPYC, Intel Xeon).", "r²SCAN+rVV10 relaxation in VASP, 2 runs (20 atoms): 609 to 1,479 s each on 16 vCPUs (AMD EPYC).", "PBEsol permittivity and Born charges by perturbation theory in VASP, 2 runs (20 atoms): 882 to 999 s each on 16 vCPUs (AMD EPYC, Intel Xeon).", "r²SCAN+rVV10 forces on displaced atoms in VASP, 6 runs (20 atoms): 600 to 1,116 s each on 16 vCPUs (AMD EPYC, Intel Xeon).", "r²SCAN+rVV10 forces on a crystal that slides across the grid in VASP (20 atoms): 814 s on 16 vCPUs (Intel Xeon).", "r²SCAN+rVV10 relaxation under constant forces in VASP, 4 runs (20 atoms): 715 to 1,341 s each on 16 vCPUs (AMD EPYC, Intel Xeon).", "r²SCAN+rVV10 levels on a fine mesh in VASP (20 atoms): 441 s on 16 vCPUs (Intel Xeon).", "PBEsol relaxation under constant forces in VASP, 2 runs (20 atoms): 339 to 347 s each on 16 vCPUs (AMD EPYC).", "PBEsol levels on a fine mesh in VASP, 2 runs (20 atoms): 203 to 280 s each on 16 vCPUs (AMD EPYC).", "LDA relaxation in VASP (20 atoms): 228 s on 16 vCPUs (AMD EPYC).", "LDA forces on displaced atoms in VASP, 3 runs (20 atoms): 441 to 687 s each on 16 vCPUs (AMD EPYC).", "LDA permittivity and Born charges by perturbation theory in VASP (20 atoms): 833 s on 16 vCPUs (AMD EPYC).", "LDA relaxation under constant forces in VASP, 2 runs (20 atoms): 223 to 246 s each on 16 vCPUs (AMD EPYC, Intel Xeon).", "LDA levels on a fine mesh in VASP (20 atoms): 140 s on 16 vCPUs (Intel Xeon).", "HSE06 single point in VASP (20 atoms): 503 s on 32 vCPUs (AMD EPYC).", "dielectric-dependent hybrid single point in VASP (20 atoms): 667 s on 32 vCPUs (AMD EPYC)."]}